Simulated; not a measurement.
{"formula": "Mg3Ir", "space_group": "P6_3/mmc", "property": "orbital make-up of the electronic states", "method": {"name": "r²SCAN, with Löwdin's projections of the states", "program": "our DFT code", "known_error": "In our tests on 61 crystals, our DFT code and VASP agreed within 0.05 eV on a centre and 1 point on a share nine times in ten, but another choice of orbitals often changes a share by 10 to 60% of itself, and typically moves a centre by 0.1 eV, or by 0.3 for an early metal's d and 0.7 for a metal's p."}, "notes": ["Our DFT code projects the states on free atoms' orbitals, made orthogonal by Löwdin's method, and our own script averages over energy, so counts and shares are approximate.", "A shell's centre is the mean energy of the middle 80% of its filled states, over all its element's atoms, and its marks are the means around their 10% and 90% points. Its count includes its share of the bonds, so a formally empty shell has one too.", "Energies are from the Fermi level, and states are counted down to −12 eV. A shell may have gaps between its marks, so its centre is a mean and needn't be a level. Weight in a distant band can pull a mark far out, and the centre too.", "Densities of states are of both spins, and are converged to about 5%, except beside narrow peaks and in dips. Those at the Fermi level are averaged over about 0.1 eV, so beside a steep edge they take in its tail.", "These states are calculated without spin–orbit coupling, which would split Ir 5d.", "The remaining notes are on the crystal's structure and ground state.", "A real form can lie above another if it is made at high pressure or temperature. DFT can also misrank two forms, as r²SCAN puts rutile above anatase, and hcp Co above bcc."], "caution": "Some of these results are doubtful; see the notes after them.", "values": {"filled_shells": {"Ir 5d": {"electrons_per_atom": 8.9, "centre_eV": -2.22, "lower_mark_eV": -3.2, "upper_mark_eV": -1.4}}, "states_at_the_fermi_level_per_eV_per_atom": 0.35, "mean_states_per_eV_per_atom_in_ranges_from_the_fermi_level": {"−1.5 to 0 eV": 0.37, "−0.3 to 0 eV": 0.37, "0 to 0.3 eV": 0.33, "0 to 1.5 eV": 0.38}, "shares_at_the_fermi_level_percent": {"Ir 5d": 22, "the rest": 78}, "states_at_the_fermi_level_per_eV_per_atom_of_its_element": {"Ir 5d": 0.3}}, "structure": {"cell": {"a": 4.551, "c": 8.207}, "sites": [["Mg", "2b", 0, 0, 0.25], ["Mg", "4f", "1/3", "2/3", 0.5779], ["Ir", "2c", "1/3", "2/3", 0.25]], "relaxed_in": "r²SCAN", "starting_structure": "a calculated one from the Materials Project"}, "ground_state": {"method": "r²SCAN", "program": "our DFT code", "energy_above_hull_meV_per_atom": 16, "magnetic_order": "none"}, "notes_on_the_results": {"notes": ["Within 1.5 eV of the Fermi level the density of states, per eV and atom and averaged over about 0.1 eV, is highest (0.90) at the lower end of that range. Within 1.5 eV of the Fermi level it is lowest (0.17) at −1.10 eV.", "The rest of the states lies in shells that aren't named, such as most elements' outer s, or in no orbital, as between the atoms. At the Fermi level it is so large that the named shells are a poor description. Most metals' empty p shells aren't projected on, so their neighbours' counts and shares take in part of that weight.", "The remaining notes are on the crystal's structure and ground state.", "The crystal lies 16 meV per atom above another structure of this formula, one from the Materials Project in space group P6_3cm."]}, "run_times": {"this_property": ["Our DFT code, r²SCAN single point with density of states (8 atoms, 405 k-points, 2,312-point k-mesh for the density of states): 19 s on 4 vCPUs (AMD EPYC)."]}}